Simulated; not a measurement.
{"formula": "MgCuAg", "space_group": "P4/nmm", "property": "Bader charges", "method": {"name": "r²SCAN, with Bader's analysis of the density", "program": "our DFT code", "known_error": "In our tests on over 100 crystals, our DFT code's and VASP's mean charges of an element differed by 0.01 e in the median, and by about 0.3 e at most, in perchlorates, where our DFT code's match a calculation with all the electrons."}, "notes": ["A Bader charge is not an oxidation state: in a salt it's usually smaller, and in an alloy it also counts how the atoms share the space.", "Our own script averages the atoms' charges, and gives any maximum of the density on a bond between two like atoms of a non-metal or metalloid to those atoms.", "Electrons between the atoms, as in an electride, count as an atom's unless the density has a maximum there."], "values": {"mean_charges_e": {"Mg": 1.56, "Cu": -0.82, "Ag": -0.73}, "mean_basin_volumes_Å3": {"Mg": 6.0, "Cu": 18.4, "Ag": 23.0}}, "structure": {"origin_choice": 2, "cell": {"a": 3.096, "c": 9.893}, "sites": [["Mg", "2c", 0.25, 0.25, 0.2209], ["Cu", "2c", 0.25, 0.25, 0.9413], ["Ag", "2c", 0.25, 0.25, 0.5946]], "relaxed_in": "r²SCAN", "starting_structure": "a calculated one from the Alexandria database"}, "ground_state": {"method": "r²SCAN", "program": "our DFT code", "energy_above_hull_meV_per_atom": 66, "magnetic_order": "none"}, "run_times": {"this_property": ["Our DFT code, r²SCAN single point with Bader charges (6 atoms, 968 k-points): 12 s on 4 vCPUs (AMD EPYC)."]}}